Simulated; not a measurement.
{"formula": "Ni9ZnSi2", "space_group": "P4/mmm", "property": "magnetic ground state among collinear orders", "method": {"name": "r²SCAN", "program": "dft", "known_error": "On metals of V to Ni other than oxides and halides in our tests, it told rightly whether a magnet has a net moment or is an antiferromagnet in 82 of 96, made strong magnets' net moments 14% too large on average, and gave moments to 13 of 22 that have no magnetic order. Its competing phases and elements may have used any of our builds. Put on one zero, their energies agreed within 0.13 meV per atom in nine of ten, but about one magnetic run in fifty ended in another state."}, "notes": ["The moments are spins alone, and a site's is that within a sphere whose radius is about 0.4 of its atom's shortest bond.", "A label such as Ni1 counts that element's sites, in the structure's order.", "Moments that are too large can reverse the polarisation's sign, as they do in iron.", "In our tests r²SCAN made most magnetic metals' net moments too large, a few by over half. A weak moment can be several times too large, and even a large one may not be real."], "caution": "Some of these results are doubtful; see the notes after them.", "values": {"magnetic_order": "ferromagnetic", "kind_of_order_is_decided_in_this_method": true, "net_moment_μB_per_formula_unit": 2.24, "magnetisation_T": 0.21, "site_moments_μB": {"Ni1": 0.49, "Ni2": 0.21, "Ni3": 0.23, "Ni4": 0.33}, "spin_polarisation_at_fermi_level_percent": -67, "list_of_orders": [{"order": "parallel spins", "energy_meV_per_magnetic_atom": 0}, {"order": "no moments", "energy_meV_per_magnetic_atom": 31}]}, "structure": {"cell": {"a": 3.489, "c": 10.465}, "sites": [["Ni", "1a", 0, 0, 0], ["Ni", "2e", 0, 0.5, 0.5], ["Ni", "2g", 0, 0, 0.3371], ["Ni", "4i", 0, 0.5, 0.173], ["Zn", "1c", 0.5, 0.5, 0], ["Si", "2h", 0.5, 0.5, 0.3323]], "relaxed_in": "r²SCAN", "starting_structure": "a calculated one, made by putting other elements into a structure from the Materials Project or the Crystallography Open Database and relaxing it with the learned potential PET-OMat"}, "ground_state": {"method": "r²SCAN", "program": "dft", "energy_above_hull_meV_per_atom": 9}, "notes_on_the_results": {"notes": ["By their coarse meshes of k-points, the list's energies can be several meV off.", "The polarisation is averaged over about 0.1 eV, and is negative since it favours the minority spin.", "This is the lowest state found from ten collinear starts. The list's distances and energies, per magnetic atom, are from rougher runs with fewer k-points, on the structure relaxed from parallel spins. With the full k-points, and relaxed only where that promised a gain, the best other state lies 31 meV per magnetic atom higher. The atoms that count as magnetic here are 5/9 of the Ni."]}}